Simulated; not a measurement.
{"formula": "Au6Ga2Sn", "space_group": "C2/m", "property": "orbital make-up of the electronic states", "method": {"name": "r²SCAN, with Löwdin's projections of the states", "program": "our DFT code", "known_error": "In our tests on 61 crystals, our DFT code and VASP agreed within 0.05 eV on a centre and 1 point on a share nine times in ten, but another choice of orbitals often changes a share by 10 to 60% of itself, and typically moves a centre by 0.1 eV, or by 0.3 for an early metal's d and 0.7 for a metal's p."}, "notes": ["Our DFT code projects the states on free atoms' orbitals, made orthogonal by Löwdin's method, and our own script averages over energy, so counts and shares are approximate.", "A shell's centre is the mean energy of the middle 80% of its filled states, over all its element's atoms, and its marks are the means around their 10% and 90% points. Its count includes its share of the bonds, so a formally empty shell has one too.", "Energies are from the Fermi level, and states are counted down to −12 eV, or −17 for Ga 4s, Ga 4p, Sn 5s and Sn 5p. A shell may have gaps between its marks, so its centre is a mean and needn't be a level. Weight in a distant band can pull a mark far out, and the centre too.", "Densities of states are of both spins, and are converged to about 5%, except beside narrow peaks and in dips. Those at the Fermi level are averaged over about 0.1 eV, so beside a steep edge they take in its tail.", "The rest of the states lies in shells that aren't named, such as most elements' outer s, or in no orbital, as between the atoms. Most metals' empty p shells aren't projected on, so their neighbours' counts and shares take in part of that weight.", "These states are calculated without spin–orbit coupling, which would split Au 5d and Sn 5p."], "structure": {"cell": {"a": 8.173, "b": 4.613, "c": 9.316, "beta": 100.02}, "sites": [["Au", "4i", 0.098, 0, 0.7138], ["Au", "4i", 0.3511, 0, 0.0883], ["Au", "4i", 0.4079, 0, 0.6217], ["Ga", "4i", 0.2428, 0, 0.3518], ["Sn", "2a", 0, 0, 0]], "relaxed_in": "r²SCAN", "starting_structure": "a calculated one from the Alexandria database"}, "values": {"filled_shells": {"Au 5d": {"electrons_per_atom": 9.7, "centre_eV": -4.74, "lower_mark_eV": -6.3, "upper_mark_eV": -3.1}, "Ga 4s": {"electrons_per_atom": 1.4, "centre_eV": -6.73, "lower_mark_eV": -9.4, "upper_mark_eV": -1.2}, "Ga 4p": {"electrons_per_atom": 2.3, "centre_eV": -4.03, "lower_mark_eV": -7.5, "upper_mark_eV": -0.6}, "Sn 5s": {"electrons_per_atom": 1.6, "centre_eV": -7.48, "lower_mark_eV": -10.0, "upper_mark_eV": -1.4}, "Sn 5p": {"electrons_per_atom": 2.8, "centre_eV": -3.97, "lower_mark_eV": -7.0, "upper_mark_eV": -0.6}}, "states_at_the_fermi_level_per_eV_per_atom": 0.31, "mean_states_per_eV_per_atom_in_ranges_from_the_fermi_level": {"−1.5 to 0 eV": 0.34, "−0.3 to 0 eV": 0.32, "0 to 0.3 eV": 0.32, "0 to 1.5 eV": 0.31}, "shares_at_the_fermi_level_percent": {"Ga 4p": 27, "Au 5d": 20, "Sn 5p": 17, "Ga 4s": 8, "Sn 5s": 3, "the rest": 25}, "states_at_the_fermi_level_per_eV_per_atom_of_its_element": {"Au 5d": 0.093, "Ga 4s": 0.12, "Ga 4p": 0.38, "Sn 5s": 0.076, "Sn 5p": 0.49}}, "ground_state": {"method": "r²SCAN", "program": "our DFT code", "energy_above_hull_meV_per_atom": 56, "magnetic_order": "none"}, "notes_on_the_results": {"notes": ["Within 1.5 eV of the Fermi level the density of states, per eV and atom and averaged over about 0.1 eV, is highest (0.38) at the lower end of that range. Within 1.5 eV of the Fermi level it is lowest (0.27) at +1.40 eV."]}, "run_times": {"this_property": ["Our DFT code, r²SCAN single point with density of states (9 atoms, 324 k-points, 1,792-point k-mesh for the density of states): 26 s on 16 vCPUs (AMD EPYC)."]}}